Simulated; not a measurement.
{"formula": "Sr2CdGe2OS6", "space_group": "P-42_1m", "property": "relaxed structure and ground state", "method": {"name": "PBE+D3", "program": "dft", "in_general": "The crystal is relaxed with density functional theory in a plane-wave PAW code, using PBE+D3, with spin. That is PBE, a GGA functional, with the D3(BJ) correction for dispersion forces. DFT starts from a learned potential's guess (PET-MAD or PET-OMat) where that lies near the starting structure, and from the starting structure too where the guess goes far. A few collinear magnetic orders are tried wherever a moment survives, and the relaxation keeps the starting symmetry unless such an order lowers it. All this is at 0 K, for perfectly ordered crystals, without zero-point energy, spin–orbit coupling or a Hubbard U."}, "structure": {"cell": {"a": 9.617, "c": 6.18}, "sites": [["Sr", "4e", 0.1543, 0.6543, 0.487], ["Cd", "2a", 0, 0, 0], ["Ge", "4e", 0.3745, 0.8745, 0.0956], ["O", "2c", 0, 0.5, 0.7824], ["S", "4e", 0.3649, 0.8649, 0.746], ["S", "8f", 0.0631, 0.1821, 0.7283]], "relaxed_in": "PBE+D3", "starting_structure": "a measured one from the Crystallography Open Database", "before_relaxation": {"space_group": "P-42_1m", "cell": {"a": 9.608, "c": 6.208}, "sites": [["Sr", "4e", 0.1563, 0.6563, 0.4885], ["Cd", "2a", 0, 0, 0], ["Ge", "4e", 0.3757, 0.8757, 0.0952], ["O", "2c", 0, 0.5, 0.7896], ["S", "4e", 0.3658, 0.8658, 0.75], ["S", "8f", 0.0624, 0.1842, 0.734]]}}, "values": {"volume_Å3_per_atom": 23.81, "density_g_per_cm3": 3.73, "formation_energy_eV_per_atom": -1.279, "band_gap_eV": 2.35, "least_direct_gap_eV": 2.43, "magnetic_order": "none"}, "measured": ["The calculation began from the structure of COD 7245028 (Tian et al., RSC Advances, 2022, doi:10.1039/D2RA02605H)."], "notes_on_the_results": {"notes": ["Relaxed Sr₂CdGe₂OS₆: space group P-42_1m, 24 atoms in the primitive cell, 23.81 Å³ per atom, 3.73 g/cm³", "Neighbours: Sr has 1 O at 2.78 Å and 7 S at 3.01 to 3.28 Å. Cd has 4 S at 2.50 Å [CdS₄ tetrahedron, angles 96 to 117°]. Ge has 1 O at 1.87 Å and 3 S (1 at 2.16 and 2 at 2.23 Å) [GeOS₃ tetrahedron, angles 100 to 118°]. O has 2 Ge at 1.87 Å (132° apart) and 2 Sr at 2.78 Å. S1 has 1 Ge at 2.16 Å and 3 Sr (2 at 3.14 and 1 at 3.28 Å). S2 has 1 Ge at 2.23 Å, 1 Cd at 2.50 Å (Ge–S–Cd 109°) and 2 Sr at 3.01 and 3.04 Å. The shortest Ge–Ge distance is 3.41 Å, Sr–Ge 3.74 Å and Cd–Ge 3.84 Å.", "Formation energy: −1.279 eV per atom, from fcc Sr (space group Fm-3m), hcp Cd (space group P6_3/mmc), Ge (space group Fd-3m), O₂ molecules and orthorhombic S₈ (space group Fddd).", "Magnetism: no moments survive from a start with parallel spins.", "Band gap (PBE+D3): 2.35 eV, indirect, from Z to Γ. The least direct gap is 2.43 eV, at Γ."]}, "run_times": {"this_calculation": ["The learned potential PET-MAD, first guess at the structure, which DFT may not use (24 atoms): 12 s on 4 vCPUs (AMD EPYC).", "PBE+D3 single point, 2 runs (24 atoms): 22 s (72 k-points) and 70 s (16 k-points, spin-polarised) on 4 vCPUs.", "PBE+D3 relaxation (24 atoms, 16 k-points, 6 steps): 19 s on 4 vCPUs (AMD EPYC).", "PBE+D3 single point with band energies (24 atoms, 16 k-points, bands at 36 k-points): 18 s on 16 vCPUs (AMD EPYC).", "PBE+D3 single point with band energies (24 atoms, 16 k-points, bands at 23 k-points): 24 s on 4 vCPUs (AMD EPYC).", "s-dftd3, D3 dispersion energies at several volumes (24 atoms): 1 s on 4 vCPUs (AMD EPYC).", "Together these used 15 vCPU-minutes."]}}